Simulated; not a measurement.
{"property": "hyperfine couplings of a paramagnetic defect, as ESR and ENDOR would see them", "host": "wurtzite GaN", "formula": "GaN", "defect": "Ca on a site of Ga next to Fe on a site of Ga", "symbol": "Ca_Ga–Fe_Ga", "charge": 1, "spin_S": "5/2", "method": "Every coupling is calculated by DFT, and not measured, in the plane-wave PAW program VASP 6.6.1 (a patched build), with the tensors as in Szász, Hornos, Marsman and Gali (Phys. Rev. B 88, 075202). Each is under its method's name: the screened hybrid HSE06; DD-PBE0, an unscreened hybrid with a share of 1/ε∞ = 0.184 of exact exchange (with ε∞ from r²SCAN in our DFT code); the meta-GGA r²SCAN; or the GGA PBEsol. With less exact exchange a trapped carrier tends to spread further. The cell has 156 sites, on r²SCAN's lattice from our DFT code, with the Γ point alone, a cutoff of 405 eV and the PAW files Ca_sv_GW, Fe_pv, Ga_d_GW and N. The starting structure and the spin came from an earlier search over sites, shapes and spins, in r²SCAN and HSE06 in our DFT code. HSE06 relaxed it at that spin, aiming at forces under 0.05 eV/Å. Each method was then made self-consistent at that one structure and spin, from HSE06's orbitals. To show the one k-point's error, which is probably smaller in the hybrids, PBEsol was also run on a 2×2×2 Monkhorst–Pack mesh. The contact term includes VASP's perturbative term for the core's polarisation at Fe and N, which VASP finds with a GGA's potential in every method. It leaves out the frozen core's polarisation at Ca and Ga. No zero-field splitting is given, since this method can't give one for spins on heavier atoms or on separate anions. The calculation is scalar-relativistic, with no spin–orbit coupling, and so has no g shift and no orbital term. It has no vibrations either. Nuclear spins, moments and abundances are from EasySpin's table, after Stone (IAEA INDC(NDS)-0658 and 0650).", "lab_check": "For transition-metal guests' own nuclei, the method missed its check against 28 measured couplings: HSE06's median error in a coupling's size was 39%, with 8 within 30%. DD-PBE0's was 39%, r²SCAN's 51% and PBEsol's 48%. Even the 16 d³ and d⁵ ions of V to Fe, which have little orbital moment, were all too small in size in HSE06, by 30 to 57%. The 5 d⁷ and d⁸ ions of Co, Ni and Cu, whose orbital term is left out, were all too large, by 15 to 216%. For nuclei other than transition-metal guests' own, the method passed its check against 73 measured couplings of 45 centres: HSE06's median error in a coupling's size was 7%, with 65 within 30%. DD-PBE0's was 7%, r²SCAN's 10% and PBEsol's 19%. HSE06's median error in 16 measured quadrupole couplings' sizes was 8%, and 58 of 71 centres had the point group of their source's model. Signs weren't checked, and many of the measured values were read from abstracts or from others' tables. Another 8 measured centres have no finished calculation.", "known_error": "In tests in HSE06 on a few centres, the largest coupling of the atom with the most spin changed by up to 7% in a cell twice as large (5 centres, in SiC, AlN, Si₃N₄ and HfO₂), by up to 3% with a higher cutoff and finer grids (9 centres), and by under 1% when relaxed further (10). In the first two of those tests, weaker couplings changed by up to 11% and 6%. All of those were at the Γ point. For five more centres in smaller cells of InGaZnO₄, In₂O₃ and ZnO, three of them at a mean-value point, the higher cutoff and finer grids changed none by over 4%. In narrower gaps the spin reaches further, and the errors are larger: for Se⁺ in Si, in PBEsol, 512 sites on a mesh changed the nearest Si's coupling by about 20%, and a weaker one by over a factor of two. Each PAW file was tested on a few small radicals or free ions, against all-electron X2C in PySCF in the same functional, with the coupling's operator by our own code. Each isotope below has VASP's error in a for the worst test with s-like spin, and for the worst with pure p or d spin, whose a comes from polarisation alone, where there was such a test. Those errors are percentages of the all-electron HSE06 value, and a positive one lies on the side away from zero. With p or d spin, much of r²SCAN's and PBEsol's difference from HSE06 in a is this error in the core's treatment, so b and the atoms' spins compare the functionals more fairly. The field gradients weren't tested in that way. Quadrupole couplings of B, Zn, Ga, Ge and In may be somewhat off. Searching 61 defects again, with three times the random moves, found a lower state at 7 of their 183 stable charges (4%).", "definitions": "Couplings are for H = S·A·I, with the state's whole spin S, and include the sign of the isotope's magnetic moment. The isotropic part a is the contact term. The axial part b is half of the dipolar principal value of largest size, so an axial tensor has a + 2b along its axis and a − b across it. At g = 2, 28.0 MHz splits a line by 1 mT. Vzz is the electric field gradient's principal value of largest size, and η is |Vxx − Vyy|/|Vzz|. In the methods other than HSE06, b and Vzz are from the principal values whose axes lie nearest to HSE06's. An atom's spin is the net spin, in electrons, of all the space that is nearer to it than to any other atom, so a vacancy's is shared among its neighbours. The parts by angular momentum are those within its PAW sphere, which misses much of a diffuse orbital and can take in some of a neighbour's. Places are in Å from the defect's middle. They and the axes are in the Cartesian frame of the primitive cell below. A small v is a vacancy.", "notes": ["Another state, with S = 3/2, was relaxed too, and in HSE06 lies 0.09 eV above this one, which is too close to tell which is the ground state.", "In PBEsol and PBEsol on the mesh a level is partly filled, or a filled one lies above an empty one, so there the state isn't a gapped ground state at this spin.", "Spin lies in the d shell of Fe. Except in high-spin d⁵ and octahedral d³, the missing orbital term can change its couplings by up to a factor of three, or even their sign."], "structure_in_HSE06": {"in_words": "One Fe lies on a 4-fold site of Ga, with 4 N at 1.83 to 1.94 Å. One Ca lies on a 4-fold site of Ga, with 4 N at 2.20 to 2.31 Å. Those two atoms are 3.20 Å apart.", "atoms_as_element_x_y_z_spin": ["Fe -0.78 -0.45 -1.32 3.67", "Ca 0.78 0.45 1.32 0.04", "N -1.04 -0.60 0.48 -0.09", "N -0.72 -2.28 -1.90 0.08", "N -2.34 0.51 -1.90 0.08", "N 0.83 0.48 -1.89 0.12", "N 2.62 -0.53 0.61 0.00", "N 0.85 2.53 0.61 0.00", "N 0.85 0.49 3.63 0.75"]}, "spin_on_all_atoms_by_element": {"HSE06": {"Ca": 0.04, "Fe": 3.67, "Ga": 0.09, "N": 1.2}, "DD-PBE0": {"Ca": 0.04, "Fe": 3.52, "Ga": 0.1, "N": 1.34}, "r²SCAN": {"Ca": 0.04, "Fe": 3.4, "Ga": 0.1, "N": 1.46}, "PBEsol": {"Ca": 0.04, "Fe": 3.12, "Ga": 0.17, "N": 1.68}, "PBEsol on the mesh": {"Ca": 0.04, "Fe": 3.11, "Ga": 0.17, "N": 1.67}}, "isotopes": {"⁵⁷Fe": {"I": "1/2", "γ/2π_MHz/T": 1.379, "natural_abundance_percent": 2.119, "tests_on_radicals": {"with pure d spin": {"all_electron_a_in_HSE06_MHz": -40.0, "VASP's_error_percent": {"HSE06": -3, "r²SCAN": 23, "PBEsol": 2}}}}, "⁴³Ca": {"I": "7/2", "γ/2π_MHz/T": -2.869, "Q_barn": -0.0408, "natural_abundance_percent": 0.135, "tests_on_radicals": {"with s-like spin": {"all_electron_a_in_HSE06_MHz": -299, "VASP's_error_percent": {"HSE06": 2, "r²SCAN": 3, "PBEsol": 3}}, "VASP's_error_in_b_in_HSE06_percent": -3}}, "⁶⁹Ga": {"I": "3/2", "γ/2π_MHz/T": 10.248, "Q_barn": 0.171, "natural_abundance_percent": 60.108, "tests_on_radicals": {"with s-like spin": {"all_electron_a_in_HSE06_MHz": 1783, "VASP's_error_percent": {"HSE06": -1, "r²SCAN": -3, "PBEsol": 0}}, "with pure p spin": {"all_electron_a_in_HSE06_MHz": -310, "VASP's_error_percent": {"HSE06": 22, "r²SCAN": 31, "PBEsol": 5}}, "VASP's_error_in_b_in_HSE06_percent": -2}}, "¹⁴N": {"I": "1", "γ/2π_MHz/T": 3.078, "Q_barn": 0.02044, "natural_abundance_percent": 99.632, "tests_on_radicals": {"with s-like spin": {"all_electron_a_in_HSE06_MHz": 127, "VASP's_error_percent": {"HSE06": 2, "r²SCAN": 13, "PBEsol": 5}}, "with pure p spin": {"all_electron_a_in_HSE06_MHz": 26.2, "VASP's_error_percent": {"HSE06": 6, "r²SCAN": 67, "PBEsol": 22}}, "VASP's_error_in_b_in_HSE06_percent": 3}}}, "about_the_shells": "No symmetry was imposed on the runs. The approximate point group has those of the crystal's operations that keep the nearby atoms within 0.07 Å (0.2 Å in a flexible network, if its bonds match), and the main spins and their couplings within 15%, in HSE06 or on a mesh if one was run. Spins and tensors are averaged over it, since the supercell and its k-point often have less symmetry than the defect. Where they split like nuclei by more than that, the group found is too low. A shell is the nuclei of one element that lie about as far from the defect's middle and whose principal values match within about 5% of the largest, by symmetry or by chance. Its values are their mean, and its place, neighbours and axis are those of one of them. Only the defect's own atoms, those with the most spin and the most strongly coupled are given, and none that lies nearly as close to the defect's image in the next cell. The values are for one frozen structure, whose spin can be gathered on fewer atoms than ESR finds. A real centre that hops or tunnels between like distortions shows their average, and one on another of the host's sites may differ.", "approximate_point_group": "Cs", "shells": [{"nucleus": "⁵⁷Fe", "count": 1, "role": "the defect's own and the one with the most spin in HSE06", "place_Å": "-0.78 -0.45 -1.32", "neighbours": "4 N at 1.83 to 1.94 Å", "spin_on_each_atom": {"HSE06": 3.674, "DD-PBE0": 3.523, "r²SCAN": 3.403, "PBEsol": 3.117, "PBEsol on the mesh": 3.114}, "spin_in_its_sphere_in_HSE06": {"s": 0.019, "p": 0.075, "d": 3.502}, "isotropic_a_MHz": {"HSE06": -11.0, "DD-PBE0": -10.6, "r²SCAN": -7.89, "PBEsol": -8.63, "PBEsol on the mesh": -8.59}, "core's_part_of_a_in_HSE06_MHz": -24.1, "axial_b_MHz": {"HSE06": -1.17, "DD-PBE0": -1.29, "r²SCAN": -1.29, "PBEsol": -1.46, "PBEsol on the mesh": -1.5}, "principal_values_in_HSE06_MHz": [-13.4, -10.6, -9.04], "axis_of_b_in_HSE06": "-0.39 -0.23 0.89"}, {"nucleus": "⁴³Ca", "count": 1, "role": "the defect's own", "place_Å": "0.78 0.45 1.32", "from_the_nearest_atom_with_the_most_spin_Å": 3.2, "neighbours": "4 N at 2.20 to 2.31 Å", "spin_on_each_atom": {"HSE06": 0.037, "DD-PBE0": 0.038, "r²SCAN": 0.036, "PBEsol": 0.035, "PBEsol on the mesh": 0.038}, "spin_in_its_sphere_in_HSE06": {"s": 0.007, "p": 0.007, "d": 0.022}, "isotropic_a_MHz": {"HSE06": -3.27, "DD-PBE0": -2.39, "r²SCAN": -1.49, "PBEsol": -0.19, "PBEsol on the mesh": -0.27}, "axial_b_MHz": {"HSE06": -1.35, "DD-PBE0": -1.26, "r²SCAN": -1.09, "PBEsol": -0.77, "PBEsol on the mesh": -0.85}, "principal_values_in_HSE06_MHz": [-5.96, -2.31, -1.54], "axis_of_b_in_HSE06": "0.03 0.01 1.00", "quadrupole_coupling_eQVzz/h_MHz": {"HSE06": -3.54, "DD-PBE0": -3.43, "r²SCAN": -2.83, "PBEsol": -1.99, "PBEsol on the mesh": -2.17}, "η_in_HSE06": 0.7}, {"nucleus": "⁶⁹Ga", "count": 2, "place_Å": "2.54 -0.48 3.96", "from_the_nearest_atom_with_the_most_spin_Å": 6.24, "neighbours": "4 N at 1.92 to 1.97 Å", "spin_on_each_atom": {"HSE06": -0.008, "DD-PBE0": -0.007, "r²SCAN": -0.007, "PBEsol": -0.002, "PBEsol on the mesh": -0.002}, "spin_in_its_sphere_in_HSE06": {"s": -0.005, "p": -0.011, "d": 0.008}, "isotropic_a_MHz": {"HSE06": -18.9, "DD-PBE0": -18.1, "r²SCAN": -17.9, "PBEsol": -11.1, "PBEsol on the mesh": -11.3}, "axial_b_MHz": {"HSE06": 0.34, "DD-PBE0": 0.43, "r²SCAN": 0.51, "PBEsol": 0.56, "PBEsol on the mesh": 0.54}, "principal_values_in_HSE06_MHz": [-19.5, -19.1, -18.3], "axis_of_b_in_HSE06": "0.37 -0.15 0.92", "quadrupole_coupling_eQVzz/h_MHz": {"HSE06": 23.4, "DD-PBE0": 22.2, "r²SCAN": 19.4, "PBEsol": 15.4, "PBEsol on the mesh": 16.2}, "η_in_HSE06": 0.06}, {"nucleus": "⁶⁹Ga", "count": 1, "place_Å": "-0.83 -0.48 3.97", "from_the_nearest_atom_with_the_most_spin_Å": 5.29, "neighbours": "4 N at 1.92 to 1.97 Å", "spin_on_each_atom": {"HSE06": -0.007, "DD-PBE0": -0.006, "r²SCAN": -0.006, "PBEsol": -0.001, "PBEsol on the mesh": -0.001}, "spin_in_its_sphere_in_HSE06": {"s": -0.005, "p": -0.01, "d": 0.008}, "isotropic_a_MHz": {"HSE06": -19.0, "DD-PBE0": -18.1, "r²SCAN": -17.5, "PBEsol": -10.7, "PBEsol on the mesh": -11.4}, "axial_b_MHz": {"HSE06": 0.37, "DD-PBE0": 0.46, "r²SCAN": 0.55, "PBEsol": 0.59, "PBEsol on the mesh": 0.57}, "principal_values_in_HSE06_MHz": [-19.5, -19.2, -18.2], "axis_of_b_in_HSE06": "-0.31 -0.18 0.93", "quadrupole_coupling_eQVzz/h_MHz": {"HSE06": 22.1, "DD-PBE0": 20.9, "r²SCAN": 18.1, "PBEsol": 14.0, "PBEsol on the mesh": 14.8}, "η_in_HSE06": 0.34}, {"nucleus": "¹⁴N", "count": 1, "place_Å": "0.85 0.49 3.63", "from_the_nearest_atom_with_the_most_spin_Å": 5.3, "neighbours": "3 Ga at 1.97 Å and 1 Ca at 2.31 Å", "spin_on_each_atom": {"HSE06": 0.746, "DD-PBE0": 0.696, "r²SCAN": 0.593, "PBEsol": 0.384, "PBEsol on the mesh": 0.424}, "spin_in_its_sphere_in_HSE06": {"s": 0.019, "p": 0.493}, "isotropic_a_MHz": {"HSE06": 5.31, "DD-PBE0": 4.64, "r²SCAN": 7.76, "PBEsol": 2.3, "PBEsol on the mesh": 2.52}, "core's_part_of_a_in_HSE06_MHz": -7.17, "axial_b_MHz": {"HSE06": 7.06, "DD-PBE0": 6.64, "r²SCAN": 5.74, "PBEsol": 3.58, "PBEsol on the mesh": 3.92}, "principal_values_in_HSE06_MHz": [19.4, -1.75, -1.74], "axis_of_b_in_HSE06": "-0.01 0.00 1.00", "quadrupole_coupling_eQVzz/h_MHz": {"HSE06": 3.97, "DD-PBE0": 3.52, "r²SCAN": 2.43, "PBEsol": 0.49, "PBEsol on the mesh": 0.83}, "η_in_HSE06": 0.02}, {"nucleus": "⁶⁹Ga", "count": 2, "place_Å": "-0.80 -2.36 1.28", "from_the_nearest_atom_with_the_most_spin_Å": 3.23, "neighbours": "4 N at 1.91 to 1.96 Å", "spin_on_each_atom": {"HSE06": 0.017, "DD-PBE0": 0.017, "r²SCAN": 0.019, "PBEsol": 0.022, "PBEsol on the mesh": 0.022}, "spin_in_its_sphere_in_HSE06": {"s": 0.004, "p": 0.014, "d": 0.001}, "isotropic_a_MHz": {"HSE06": 13.1, "DD-PBE0": 12.1, "r²SCAN": 13.0, "PBEsol": 12.7, "PBEsol on the mesh": 13.1}, "axial_b_MHz": {"HSE06": 1.7, "DD-PBE0": 1.84, "r²SCAN": 1.96, "PBEsol": 2.25, "PBEsol on the mesh": 2.25}, "principal_values_in_HSE06_MHz": [16.5, 11.6, 11.2], "axis_of_b_in_HSE06": "-0.10 0.93 -0.34", "quadrupole_coupling_eQVzz/h_MHz": {"HSE06": -16.1, "DD-PBE0": -15.8, "r²SCAN": -15.1, "PBEsol": -14.8, "PBEsol on the mesh": -14.9}, "η_in_HSE06": 0.69}, {"nucleus": "⁶⁹Ga", "count": 2, "place_Å": "-2.33 2.36 -1.28", "from_the_nearest_atom_with_the_most_spin_Å": 3.21, "neighbours": "4 N at 1.93 to 1.96 Å", "spin_on_each_atom": {"HSE06": 0.012, "DD-PBE0": 0.013, "r²SCAN": 0.013, "PBEsol": 0.016, "PBEsol on the mesh": 0.016}, "spin_in_its_sphere_in_HSE06": {"s": 0.002, "p": 0.007, "d": 0.004}, "isotropic_a_MHz": {"HSE06": 8.04, "DD-PBE0": 8.28, "r²SCAN": 8.62, "PBEsol": 10.1, "PBEsol on the mesh": 11.4}, "axial_b_MHz": {"HSE06": 1.18, "DD-PBE0": 1.24, "r²SCAN": 1.27, "PBEsol": 1.41, "PBEsol on the mesh": 1.41}, "principal_values_in_HSE06_MHz": [10.4, 7.23, 6.49], "axis_of_b_in_HSE06": "-0.03 0.95 0.32", "quadrupole_coupling_eQVzz/h_MHz": {"HSE06": 8.06, "DD-PBE0": 8.15, "r²SCAN": 7.86, "PBEsol": 7.89, "PBEsol on the mesh": 7.84}, "η_in_HSE06": 0.55}, {"nucleus": "⁶⁹Ga", "count": 2, "place_Å": "-3.95 -0.44 -1.28", "from_the_nearest_atom_with_the_most_spin_Å": 3.17, "neighbours": "4 N at 1.94 to 1.97 Å", "spin_on_each_atom": {"HSE06": 0.009, "DD-PBE0": 0.009, "r²SCAN": 0.009, "PBEsol": 0.011, "PBEsol on the mesh": 0.012}, "spin_in_its_sphere_in_HSE06": {"s": 0.002, "p": 0.005, "d": 0.003}, "isotropic_a_MHz": {"HSE06": 8.39, "DD-PBE0": 8.5, "r²SCAN": 8.63, "PBEsol": 9.24, "PBEsol on the mesh": 9.95}, "axial_b_MHz": {"HSE06": 0.94, "DD-PBE0": 0.97, "r²SCAN": 0.95, "PBEsol": 1.11, "PBEsol on the mesh": 1.1}, "principal_values_in_HSE06_MHz": [10.3, 7.78, 7.13], "axis_of_b_in_HSE06": "0.88 0.40 -0.25", "quadrupole_coupling_eQVzz/h_MHz": {"HSE06": 7.91, "DD-PBE0": 8.17, "r²SCAN": 8.0, "PBEsol": 8.25, "PBEsol on the mesh": 8.27}, "η_in_HSE06": 0.69}], "agreement_between_methods": {"about": "Each is against HSE06. The overlap is 1 − Σ|s − s′|/Σ(|s| + |s′|) over all atoms, and is 1 where their spins are the same. The counts and the mean are over the shells above that have a principal value of 5 MHz or more in HSE06, and the mean is of the changes' sizes, in the principal value whose axis lies nearest to that of HSE06's largest.", "DD-PBE0": {"overlap_of_the_atoms'_spins": 0.96, "shells_with_the_same_sign_of_a": "8 of 8", "same_strongest_shell": true, "mean_change_in_the_largest_principal_value_percent": 6}, "r²SCAN": {"overlap_of_the_atoms'_spins": 0.92, "shells_with_the_same_sign_of_a": "8 of 8", "same_strongest_shell": false, "mean_change_in_the_largest_principal_value_percent": 10}, "PBEsol": {"overlap_of_the_atoms'_spins": 0.82, "shells_with_the_same_sign_of_a": "8 of 8", "same_strongest_shell": false, "mean_change_in_the_largest_principal_value_percent": 32}}, "host_crystal": {"space_group": "P6_3mc", "primitive_cell_Å": ["3.1839 0.0000 0.0000", "-1.5920 2.7574 0.0000", "0.0000 0.0000 5.1846"], "supercell_matrix": [[3, -1, 1], [-2, -3, 2], [1, -2, -2]], "nearest_image_Å": 12.6}, "run_times": ["a rough start in PBEsol or PBEsol+U, an HSE06 relaxation, and the couplings in HSE06 and then in the three other methods, and in PBEsol on a mesh, in VASP (156 atoms): 15,625 s on 32 vCPUs (AMD EPYC).", "a rough start in PBEsol or PBEsol+U and an HSE06 relaxation of the other state, in VASP (156 atoms): 8,892 s on 32 vCPUs (Intel Xeon)."]}